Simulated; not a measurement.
{"formula": "SrAgCu2F8", "space_group": "I-4", "property": "band gap", "method": {"name": "HSE06, without phonons or spin–orbit coupling", "program": "dft", "known_error": "In our tests on 44 magnetic insulators of 3d metals, HSE06 missed the measured gap, mostly an edge of absorption, by 0.7 eV on average, and was usually too wide."}, "notes": ["HSE06 can hold up moments and open a false gap in a compound of more than divalent copper that is really a metal.", "Coordinates of k are in the reciprocal axes of the conventional cell.", "The remaining notes are on the crystal's structure and ground state.", "Without a U, r²SCAN can turn an insulating oxide or halide with moments into a metal.", "r²SCAN can give a metal moments that are too large, or that the real one lacks, and can choose the wrong order."], "caution": "The crystal's structure or ground state is in some doubt; see the notes after the results.", "structure": {"cell": {"a": 5.593, "c": 9.908}, "sites": [["Ag", "2a", 0, 0, 0], ["Sr", "2c", 0, 0.5, 0.25], ["Cu", "2b", 0, 0, 0.5], ["Cu", "2d", 0, 0.5, 0.75], ["F", "8g", 0.1109, 0.1963, 0.7701], ["F", "8g", 0.1424, 0.6999, 0.4766]], "relaxed_in": "r²SCAN", "starting_structure": "a calculated one from the Alexandria database"}, "values": {"band_gap_eV": 0.24, "gap_type": "direct", "valence_top_at": "zone-boundary point k = (0.5, 0.5, 0)", "conduction_bottom_at": "zone-boundary point k = (0.5, 0.5, 0)", "least_direct_gap_eV": 0.24, "sizes_of_the_largest_moments_within_atomic_spheres_μB": {"Cu": 0.79, "Ag": 0.62}}, "ground_state": {"method": "r²SCAN", "program": "dft", "energy_above_hull_meV_per_atom": 105, "band_gap_eV": 0.0, "magnetic_order": "ferrimagnetic", "kind_of_order_is_decided_in_this_method": false}, "notes_on_the_results": {"notes": ["Both edges belong to the majority spin.", "The remaining notes are on the crystal's structure and ground state.", "The magnetic order is undecided, since the lowest states are too close to rank with confidence."]}, "run_times": {"this_property": ["HSE06 single point with band energies, 3 runs (12 atoms, 5×5×5 k-mesh, spin-polarised): from 75 s (bands at 5 k-points) to 1.7 min (bands at 11 k-points) on 16 vCPUs (AMD EPYC), summing to 4.3 min.", "PBEsol+U single point, 2 runs (12 atoms, 16 k-points, spin-polarised): 5 to 7 s each on 4 vCPUs (AMD EPYC).", "PBEsol+U search for the lowest filling of the orbitals (12 atoms, 16 k-points, spin-polarised, light settings): 12 s on 4 vCPUs (AMD EPYC).", "Together these used 70 vCPU-minutes."]}}